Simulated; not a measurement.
{"formula": "ZnV2O6", "space_group": "C2/m", "property": "point defect", "of": {"defect": "interstitial H"}, "method": {"name": "DD-RSH-CAM supercell at one k-point, with the atoms held where r²SCAN left them after a search in PBEsol, and corrected for its size", "program": "VASP 6.6.1, with our DFT code for the band gap and the permittivities, and pydefect 0.10.1 for the correction", "known_error": "This sort of defect wasn't checked systematically, but donors' levels deeper than 0.1 eV were 0.4 eV from measured ones on average, and anion vacancies' 0.2 eV."}, "notes": ["Charges from +1 to −1 were calculated, in a supercell of 72 atoms whose images lie 9.6 Å apart. There, at one mean-value k-point, away from Γ, VASP relaxed eleven defect structures with PBEsol, and then, with r²SCAN, the best at each charge that the defect held. A relaxation stops, often at its first step in the second functional, once it is predicted to gain under 4 meV more in the first or 8 meV in the second, and that gain is counted. One that runs out of steps may have up to 50 meV left. The size correction (after Kumagai and Oba) uses a static permittivity of 10 to 27 by axis.", "VASP then ran DD-RSH-CAM on three of the defect's structures and on the perfect cell, with the atoms held. Those are the states that were stable in r²SCAN or might become so, and the hybrid hasn't tested any other charge. The valence-band top is the perfect cell's highest level, moved by r²SCAN's step from its k-point to the true top, and the gap of 4.9 eV is DD-RSH-CAM's by our DFT code. DD-RSH-CAM's share of exact exchange falls from 100% at short range to 19% at long range, which is the inverse of the crystal's electronic permittivity, and is half way between at 0.3 Å. Where a band edge is made of d levels whose shell isn't full, DD-RSH-CAM's gap can be far too wide: by 1 to 3 eV in the monoxides from MnO to NiO (Liu et al., 2020, J. Phys.: Condens. Matter 32, 015502). In our tests it is 0.7 eV too wide in TiO₂, whose shell is empty, and in LiCoO₂, whose cobalt has no moment, it is 6.5 eV where HSE06 gives 4.2.", "Only its likeliest places were calculated, so a lower one may have been missed. Only the nearest neighbours are listed, so longer bonds may be left out.", "The remaining notes are on the crystal's structure and ground state.", "A measured crystal that otherwise matches it is reported with a distortion to a lower symmetry, which the calculated one lacks.", "In our tests on thirteen oxides of pentavalent V, the gap in r²SCAN was from 13% narrower than the measured one to 30% wider, and more often wider."], "caution": "Some of these results are doubtful; see the notes after them.", "values": {"host_band_gap_eV": 4.87, "stable_charges": [1, 0], "transition_levels": [{"charges": "+1/0", "above_valence_band_eV": 2.1, "below_conduction_band_eV": 2.77}]}, "structure": {"cell": {"a": 9.265, "b": 3.477, "c": 6.633, "beta": 110.34}, "sites": [["Zn", "2a", 0, 0, 0], ["V", "4i", 0.1958, 0, 0.6607], ["O", "4i", 0.0379, 0, 0.7276], ["O", "4i", 0.3059, 0, 0.4325], ["O", "4i", 0.3458, 0, 0.8888]], "relaxed_in": "r²SCAN", "starting_structure": "a measured one from the Crystallography Open Database"}, "ground_state": {"method": "r²SCAN", "program": "our DFT code", "energy_above_hull_meV_per_atom": 4, "magnetic_order": "none"}, "notes_on_the_results": {"notes": ["As the Fermi level rises through the gap, the defect's charge goes from +1 to 0. (+1/0) lies 2.10 eV above the valence-band top and 2.77 eV below the conduction-band bottom. No negative state was found to be stable in the gap.", "Counting from the valence-band top, the study from r²SCAN's energies, in HSE06's gap of 3.8 eV, has (+1/0) at 2.44 eV. That puts (+1/0) 1.37 eV below HSE06's conduction-band bottom.", "At a charge of +1, it has 1 O at 1.00 Å. At a charge of 0, with one unpaired electron and 83% of the atoms' spin on one V, it has 1 O at 0.99 Å.", "At a charge of 0, DD-RSH-CAM leaves a force of 1.4 eV/Å, net of any in the perfect cell, on an atom, so that state might gain up to some tenths of an eV by relaxing.", "The remaining notes are on the crystal's structure and ground state.", "The crystal's relaxation began in space group C2 with 9 atoms in the primitive cell, and ended within 0.03 Å of the higher symmetry of space group C2/m."]}, "run_times": {"this_property": ["Our DFT code, r²SCAN DFPT permittivity and Born charges with their ground state (9 atoms, 144 k-points, further k-points of its own for the field's response): 5 s on 16 vCPUs (AMD EPYC).", "Our DFT code, RPA@r²SCAN dielectric matrix at one q-point with its ground state (9 atoms, 9 k-points, 899 empty bands, 150 eV screening cutoff): 9 s on 16 vCPUs (AMD EPYC).", "Our DFT code, DD-RSH-CAM single point (9 atoms, 108 k-points): 38 s on 16 vCPUs (AMD EPYC).", "Our DFT code, DD-RSH-CAM's screened stand-in single point with band energies (9 atoms, 108 k-points, bands at 5 k-points): 72 s on 16 vCPUs (AMD EPYC).", "Our DFT code, r²SCAN single point (9 atoms, 108 k-points): 6 s on 4 vCPUs (AMD EPYC).", "Our DFT code, HSE06 single point with band energies (9 atoms, 108 k-points, bands at 5 k-points): 45 s on 16 vCPUs (AMD EPYC).", "Our DFT code, r²SCAN single point with band energies (9 atoms, 240 k-points, bands at 4 k-points): 20 s on 4 vCPUs (Intel Xeon).", "Our DFT code, r²SCAN DFPT Γ-point phonons, permittivity and Born charges with their ground state (9 atoms, 144 k-points, further k-points of its own for the field's response): 17 s on 16 vCPUs (AMD EPYC).", "pydefect, finite-size charge corrections, 13 runs: 2 to 3 s each on 4 vCPUs (Intel Xeon), summing to 30 s.", "Its runs, timed or not, include those on the perfect crystal, and the semilocal search for the defect's structures."]}}